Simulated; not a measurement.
{"formula": "BeCdGe2P4", "space_group": "I-4", "property": "elastic stiffness", "method": {"name": "r²SCAN, from the stresses under strains of about 1% with the atoms relaxed, at 0 K", "program": "dft", "known_error": "In our tests of r²SCAN on semiconductors and insulators without moments, the bulk modulus was typically 6% from the measured one (167 crystals), and the shear modulus 4%, mostly too high (57)."}, "notes": ["The constants are the independent ones, in Voigt's notation, with x along a and y in the plane of a and b.", "The first three moduli are a polycrystal's, as Hill's means of Reuss's and Voigt's bounds, and they give the sound speeds and the Debye temperature. The hydrostatic bulk modulus is a single crystal's, in the limit of zero pressure. The minimum conductivity is Cahill's estimate of what vibrations alone would carry in the same solid fully disordered, at high temperature, and isn't the crystal's.", "An elastically stable crystal can still have unstable vibrations.", "The remaining notes are on the crystal's structure and ground state.", "The gap in r²SCAN is typically 20 to 30% too narrow, by our tests."], "structure": {"cell": {"a": 5.444, "c": 10.735}, "sites": [["Be", "2a", 0, 0, 0], ["Cd", "2c", 0, 0.5, 0.25], ["Ge", "2b", 0, 0, 0.5], ["Ge", "2d", 0, 0.5, 0.75], ["P", "8g", 0.2247, 0.2538, 0.8854]], "relaxed_in": "r²SCAN", "starting_structure": "a calculated one from the Open Quantum Materials Database"}, "values": {"bulk_modulus_GPa": 81.5, "shear_modulus_GPa": 51.3, "young_modulus_GPa": 127, "poisson_ratio": 0.24, "elastically_stable": true, "elastic_constants_GPa": {"C11": 129, "C12": 55.8, "C13": 57.9, "C33": 132, "C44": 65.0, "C66": 63.6, "C16": 0.7}, "density_g_per_cm3": 4.08, "hydrostatic_bulk_modulus_GPa": 81.5, "bulk_modulus_bounds_GPa": [81.5, 81.5], "shear_modulus_bounds_GPa": [49.3, 53.3], "universal_anisotropy_index": 0.4, "bulk_over_shear_modulus": 1.59, "young_moduli_along_x_y_z_GPa": [95.0, 95.0, 95.8], "linear_compressibilities_along_x_y_z_per_TPa": [4.18, 4.18, 3.91], "longitudinal_sound_speed_km_per_s": 6.06, "transverse_sound_speed_km_per_s": 3.55, "mean_sound_speed_km_per_s": 3.93, "debye_temperature_K": 432, "minimum_lattice_thermal_conductivity_W_per_m_K": 1.0}, "ground_state": {"method": "r²SCAN", "program": "dft", "energy_above_hull_meV_per_atom": 44, "magnetic_order": "none"}, "run_times": {"this_property": ["r²SCAN relaxation in a fixed cell for the elastic constants, 4 runs (8 atoms, 128 k-points): from 10 s (4 steps) to 16 s (5 steps) on 16 vCPUs (AMD EPYC), summing to 51 s.", "r²SCAN relaxation in a fixed cell for the elastic constants (8 atoms, 128 k-points, 2 steps): 16 s on 4 vCPUs (AMD EPYC).", "Together these used 15 vCPU-minutes."]}}